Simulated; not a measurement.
{"property": "hyperfine couplings of a paramagnetic defect, as ESR and ENDOR would see them", "host": "wurtzite GaN", "formula": "GaN", "defect": "Sc on a site of Ga next to a vacancy of Ga", "symbol": "Sc_Ga–v_Ga", "charge": -1, "spin_S": "1", "method": "Every coupling is calculated by DFT, and not measured, in the plane-wave PAW program VASP 6.6.1 (a patched build), with the tensors as in Szász, Hornos, Marsman and Gali (Phys. Rev. B 88, 075202). Each is under its method's name: the screened hybrid HSE06; DD-PBE0, an unscreened hybrid with a share of 1/ε∞ = 0.184 of exact exchange (with ε∞ from r²SCAN in our DFT code); the meta-GGA r²SCAN; or the GGA PBEsol. With less exact exchange a trapped carrier tends to spread further. The cell has 156 sites, on r²SCAN's lattice from our DFT code, with the Γ point alone, a cutoff of 405 eV and the PAW files Ga_d_GW, N and Sc_sv. The starting structure and the spin came from an earlier search over sites, shapes and spins, in r²SCAN and HSE06 in our DFT code. HSE06 relaxed it at that spin, aiming at forces under 0.05 eV/Å. Each method was then made self-consistent at that one structure and spin, from HSE06's orbitals. To show the one k-point's error, which is probably smaller in the hybrids, PBEsol was also run on a 2×2×2 Monkhorst–Pack mesh. The contact term includes VASP's perturbative term for the core's polarisation at N and Sc, which VASP finds with a GGA's potential in every method. It leaves out the frozen core's polarisation at Ga. No zero-field splitting is given, since this method can't give one for spins on heavier atoms or on separate anions. The calculation is scalar-relativistic, with no spin–orbit coupling, and so has no g shift and no orbital term. It has no vibrations either. Nuclear spins, moments and abundances are from EasySpin's table, after Stone (IAEA INDC(NDS)-0658 and 0650).", "lab_check": "For nuclei other than transition-metal guests' own, the method passed its check against 73 measured couplings of 45 centres: HSE06's median error in a coupling's size was 7%, with 65 within 30%. DD-PBE0's was 7%, r²SCAN's 10% and PBEsol's 19%. HSE06's median error in 16 measured quadrupole couplings' sizes was 8%, and 58 of 71 centres had the point group of their source's model. Signs weren't checked, and many of the measured values were read from abstracts or from others' tables. Another 8 measured centres have no finished calculation.", "known_error": "In tests in HSE06 on a few centres, the largest coupling of the atom with the most spin changed by up to 7% in a cell twice as large (5 centres, in SiC, AlN, Si₃N₄ and HfO₂), by up to 3% with a higher cutoff and finer grids (9 centres), and by under 1% when relaxed further (10). In the first two of those tests, weaker couplings changed by up to 11% and 6%. All of those were at the Γ point. For five more centres in smaller cells of InGaZnO₄, In₂O₃ and ZnO, three of them at a mean-value point, the higher cutoff and finer grids changed none by over 4%. In narrower gaps the spin reaches further, and the errors are larger: for Se⁺ in Si, in PBEsol, 512 sites on a mesh changed the nearest Si's coupling by about 20%, and a weaker one by over a factor of two. Each PAW file was tested on a few small radicals or free ions, against all-electron X2C in PySCF in the same functional, with the coupling's operator by our own code. Each isotope below has VASP's error in a for the worst test with s-like spin, and for the worst with pure p or d spin, whose a comes from polarisation alone, where there was such a test. Those errors are percentages of the all-electron HSE06 value, and a positive one lies on the side away from zero. With p or d spin, much of r²SCAN's and PBEsol's difference from HSE06 in a is this error in the core's treatment, so b and the atoms' spins compare the functionals more fairly. The field gradients weren't tested in that way. Quadrupole couplings of B, Zn, Ga, Ge and In may be somewhat off. Searching 61 defects again, with three times the random moves, found a lower state at 7 of their 183 stable charges (4%).", "definitions": "Couplings are for H = S·A·I, with the state's whole spin S, and include the sign of the isotope's magnetic moment. The isotropic part a is the contact term. The axial part b is half of the dipolar principal value of largest size, so an axial tensor has a + 2b along its axis and a − b across it. At g = 2, 28.0 MHz splits a line by 1 mT. Vzz is the electric field gradient's principal value of largest size, and η is |Vxx − Vyy|/|Vzz|. In the methods other than HSE06, b and Vzz are from the principal values whose axes lie nearest to HSE06's. An atom's spin is the net spin, in electrons, of all the space that is nearer to it than to any other atom, so a vacancy's is shared among its neighbours. The parts by angular momentum are those within its PAW sphere, which misses much of a diffuse orbital and can take in some of a neighbour's. Places are in Å from the defect's middle. They and the axes are in the Cartesian frame of the primitive cell below. A small v is a vacancy.", "structure_in_HSE06": {"in_words": "One Sc lies on a 4-fold site of Ga, with 4 N at 1.97 to 2.16 Å. A 4-fold site of Ga is empty, 2.97 Å from the Sc.", "atoms_as_element_x_y_z_spin": ["Sc 0.76 -0.44 1.20 0.00", "N -0.91 0.52 0.83 0.07", "N 0.95 -0.55 -1.81 0.04", "N 0.82 -2.46 0.71 0.00", "N 2.54 0.52 0.72 0.00", "N 0.82 -0.48 3.36 0.00", "N -0.77 2.53 -1.91 0.85", "N -2.58 -0.60 -1.91 0.85"]}, "spin_on_all_atoms_by_element": {"HSE06": {"Ga": -0.03, "N": 2.02, "Sc": 0.0}, "DD-PBE0": {"Ga": -0.02, "N": 2.02, "Sc": 0.0}, "r²SCAN": {"Ga": -0.04, "N": 2.03, "Sc": 0.01}, "PBEsol": {"Ga": 0.01, "N": 1.98, "Sc": 0.01}, "PBEsol on the mesh": {"Ga": 0.01, "N": 1.98, "Sc": 0.01}}, "isotopes": {"⁴⁵Sc": {"I": "7/2", "γ/2π_MHz/T": 10.359, "Q_barn": -0.22, "natural_abundance_percent": 100.0, "tests_on_radicals": {"with pure d spin": {"all_electron_a_in_HSE06_MHz": -230, "VASP's_error_percent": {"HSE06": 3, "r²SCAN": -24, "PBEsol": 4}}, "with s-like spin": {"all_electron_a_in_HSE06_MHz": 1569, "VASP's_error_percent": {"HSE06": -4, "r²SCAN": 1, "PBEsol": -4}}, "VASP's_error_in_b_in_HSE06_percent": 13}}, "¹⁴N": {"I": "1", "γ/2π_MHz/T": 3.078, "Q_barn": 0.02044, "natural_abundance_percent": 99.632, "tests_on_radicals": {"with s-like spin": {"all_electron_a_in_HSE06_MHz": 127, "VASP's_error_percent": {"HSE06": 2, "r²SCAN": 13, "PBEsol": 5}}, "with pure p spin": {"all_electron_a_in_HSE06_MHz": 26.2, "VASP's_error_percent": {"HSE06": 6, "r²SCAN": 67, "PBEsol": 22}}, "VASP's_error_in_b_in_HSE06_percent": 3}}, "⁶⁹Ga": {"I": "3/2", "γ/2π_MHz/T": 10.248, "Q_barn": 0.171, "natural_abundance_percent": 60.108, "tests_on_radicals": {"with s-like spin": {"all_electron_a_in_HSE06_MHz": 1783, "VASP's_error_percent": {"HSE06": -1, "r²SCAN": -3, "PBEsol": 0}}, "with pure p spin": {"all_electron_a_in_HSE06_MHz": -310, "VASP's_error_percent": {"HSE06": 22, "r²SCAN": 31, "PBEsol": 5}}, "VASP's_error_in_b_in_HSE06_percent": -2}}}, "about_the_shells": "No symmetry was imposed on the runs. The approximate point group has those of the crystal's operations that keep the nearby atoms within 0.07 Å (0.2 Å in a flexible network, if its bonds match), and the main spins and their couplings within 15%, in HSE06 or on a mesh if one was run. Spins and tensors are averaged over it, since the supercell and its k-point often have less symmetry than the defect. Where they split like nuclei by more than that, the group found is too low. A shell is the nuclei of one element that lie about as far from the defect's middle and whose principal values match within about 5% of the largest, by symmetry or by chance. Its values are their mean, and its place, neighbours and axis are those of one of them. Only the defect's own atoms, those with the most spin and the most strongly coupled are given, and none that lies nearly as close to the defect's image in the next cell. The values are for one frozen structure, whose spin can be gathered on fewer atoms than ESR finds. A real centre that hops or tunnels between like distortions shows their average, and one on another of the host's sites may differ.", "approximate_point_group": "Cs", "shells": [{"nucleus": "⁴⁵Sc", "count": 1, "role": "the defect's own", "place_Å": "0.76 -0.44 1.20", "from_the_nearest_atom_with_the_most_spin_Å": 4.56, "neighbours": "4 N at 1.97 to 2.16 Å", "spin_on_each_atom": {"HSE06": 0.003, "DD-PBE0": 0.004, "r²SCAN": 0.005, "PBEsol": 0.013, "PBEsol on the mesh": 0.012}, "spin_in_its_sphere_in_HSE06": {"p": 0.001, "d": 0.002}, "isotropic_a_MHz": {"HSE06": -0.57, "DD-PBE0": -0.63, "r²SCAN": -0.45, "PBEsol": -1.19, "PBEsol on the mesh": -1.11}, "core's_part_of_a_in_HSE06_MHz": -0.16, "axial_b_MHz": {"HSE06": 0.59, "DD-PBE0": 0.81, "r²SCAN": 1.08, "PBEsol": 1.93, "PBEsol on the mesh": 1.99}, "principal_values_in_HSE06_MHz": [-1.36, -0.95, 0.6], "axis_of_b_in_HSE06": "0.76 -0.44 -0.49", "quadrupole_coupling_eQVzz/h_MHz": {"HSE06": 23.5, "DD-PBE0": 23.4, "r²SCAN": 23.1, "PBEsol": 22.7, "PBEsol on the mesh": 22.5}, "η_in_HSE06": 0.94}, {"nucleus": "¹⁴N", "count": 2, "role": "the one with the most spin in HSE06", "place_Å": "-0.77 2.53 -1.91", "neighbours": "3 Ga at 1.92 to 1.93 Å", "spin_on_each_atom": {"HSE06": 0.847, "DD-PBE0": 0.817, "r²SCAN": 0.792, "PBEsol": 0.657, "PBEsol on the mesh": 0.658}, "spin_in_its_sphere_in_HSE06": {"s": 0.024, "p": 0.54}, "isotropic_a_MHz": {"HSE06": 18.7, "DD-PBE0": 17.1, "r²SCAN": 30.2, "PBEsol": 12.4, "PBEsol on the mesh": 12.4}, "core's_part_of_a_in_HSE06_MHz": -19.6, "axial_b_MHz": {"HSE06": 19.2, "DD-PBE0": 18.7, "r²SCAN": 18.3, "PBEsol": 14.8, "PBEsol on the mesh": 14.9}, "principal_values_in_HSE06_MHz": [57.2, -0.62, -0.46], "axis_of_b_in_HSE06": "-0.01 0.94 -0.33", "quadrupole_coupling_eQVzz/h_MHz": {"HSE06": 4.14, "DD-PBE0": 3.91, "r²SCAN": 3.65, "PBEsol": 2.47, "PBEsol on the mesh": 2.49}, "η_in_HSE06": 0.03}, {"nucleus": "⁶⁹Ga", "count": 2, "place_Å": "-2.40 3.21 -1.15", "from_the_nearest_atom_with_the_most_spin_Å": 1.92, "neighbours": "4 N at 1.92 to 1.95 Å", "spin_on_each_atom": {"HSE06": -0.005, "DD-PBE0": -0.005, "r²SCAN": -0.007, "PBEsol": -0.002, "PBEsol on the mesh": -0.002}, "spin_in_its_sphere_in_HSE06": {"s": -0.006, "p": -0.011, "d": 0.009}, "isotropic_a_MHz": {"HSE06": -51.7, "DD-PBE0": -49.3, "r²SCAN": -52.2, "PBEsol": -41.8, "PBEsol on the mesh": -41.2}, "axial_b_MHz": {"HSE06": 0.5, "DD-PBE0": 0.43, "r²SCAN": 0.54, "PBEsol": 0.69, "PBEsol on the mesh": 0.67}, "principal_values_in_HSE06_MHz": [-52.4, -51.9, -50.7], "axis_of_b_in_HSE06": "0.54 0.67 -0.51", "quadrupole_coupling_eQVzz/h_MHz": {"HSE06": 11.8, "DD-PBE0": 11.7, "r²SCAN": 11.5, "PBEsol": 11.4, "PBEsol on the mesh": 11.3}, "η_in_HSE06": 0.31}, {"nucleus": "⁶⁹Ga", "count": 2, "place_Å": "0.88 3.19 -1.16", "from_the_nearest_atom_with_the_most_spin_Å": 1.92, "neighbours": "4 N at 1.92 to 1.96 Å", "spin_on_each_atom": {"HSE06": -0.005, "DD-PBE0": -0.005, "r²SCAN": -0.007, "PBEsol": -0.002, "PBEsol on the mesh": -0.002}, "spin_in_its_sphere_in_HSE06": {"s": -0.006, "p": -0.011, "d": 0.009}, "isotropic_a_MHz": {"HSE06": -51.1, "DD-PBE0": -48.8, "r²SCAN": -51.7, "PBEsol": -41.9, "PBEsol on the mesh": -40.2}, "axial_b_MHz": {"HSE06": 0.43, "DD-PBE0": 0.38, "r²SCAN": 0.48, "PBEsol": 0.61, "PBEsol on the mesh": 0.6}, "principal_values_in_HSE06_MHz": [-51.7, -51.4, -50.3], "axis_of_b_in_HSE06": "-0.46 0.73 -0.50", "quadrupole_coupling_eQVzz/h_MHz": {"HSE06": 13.2, "DD-PBE0": 13.1, "r²SCAN": 12.8, "PBEsol": 12.5, "PBEsol on the mesh": 12.4}, "η_in_HSE06": 0.21}, {"nucleus": "⁶⁹Ga", "count": 2, "place_Å": "-0.75 2.26 -3.82", "from_the_nearest_atom_with_the_most_spin_Å": 1.93, "neighbours": "4 N at 1.92 to 1.94 Å", "spin_on_each_atom": {"HSE06": -0.002, "DD-PBE0": -0.002, "r²SCAN": -0.004, "PBEsol": 0.001, "PBEsol on the mesh": 0.001}, "spin_in_its_sphere_in_HSE06": {"s": -0.005, "p": -0.01, "d": 0.01}, "isotropic_a_MHz": {"HSE06": -48.4, "DD-PBE0": -46.2, "r²SCAN": -49.7, "PBEsol": -39.7, "PBEsol on the mesh": -39.5}, "axial_b_MHz": {"HSE06": 1.72, "DD-PBE0": 1.69, "r²SCAN": 1.61, "PBEsol": 1.61, "PBEsol on the mesh": 1.61}, "principal_values_in_HSE06_MHz": [-50.9, -49.4, -45.0], "axis_of_b_in_HSE06": "0.01 0.82 0.57", "quadrupole_coupling_eQVzz/h_MHz": {"HSE06": 9.81, "DD-PBE0": 9.43, "r²SCAN": 8.76, "PBEsol": 7.49, "PBEsol on the mesh": 7.49}, "η_in_HSE06": 0.89}, {"nucleus": "¹⁴N", "count": 1, "place_Å": "-0.91 0.52 0.83", "from_the_nearest_atom_with_the_most_spin_Å": 3.4, "neighbours": "2 Ga at 1.85 Å and 1 Sc at 1.97 Å", "spin_on_each_atom": {"HSE06": 0.075, "DD-PBE0": 0.093, "r²SCAN": 0.111, "PBEsol": 0.15, "PBEsol on the mesh": 0.155}, "spin_in_its_sphere_in_HSE06": {"s": 0.004, "p": 0.054}, "isotropic_a_MHz": {"HSE06": 4.07, "DD-PBE0": 4.16, "r²SCAN": 5.62, "PBEsol": 3.62, "PBEsol on the mesh": 3.65}, "core's_part_of_a_in_HSE06_MHz": -1.92, "axial_b_MHz": {"HSE06": 1.81, "DD-PBE0": 2.2, "r²SCAN": 2.57, "PBEsol": 3.22, "PBEsol on the mesh": 3.33}, "principal_values_in_HSE06_MHz": [7.7, 2.43, 2.08], "axis_of_b_in_HSE06": "0.28 -0.16 0.95", "quadrupole_coupling_eQVzz/h_MHz": {"HSE06": 1.81, "DD-PBE0": 1.74, "r²SCAN": 1.67, "PBEsol": 1.49, "PBEsol on the mesh": 1.46}, "η_in_HSE06": 0.8}, {"nucleus": "⁶⁹Ga", "count": 2, "place_Å": "-0.80 2.29 1.39", "from_the_nearest_atom_with_the_most_spin_Å": 3.31, "neighbours": "4 N at 1.85 to 1.98 Å", "spin_on_each_atom": {"HSE06": -0.001, "DD-PBE0": -0.001, "r²SCAN": -0.001, "PBEsol": 0.0, "PBEsol on the mesh": 0.0}, "spin_in_its_sphere_in_HSE06": {"s": -0.001, "p": -0.001, "d": 0.001}, "isotropic_a_MHz": {"HSE06": -5.65, "DD-PBE0": -6.65, "r²SCAN": -9.19, "PBEsol": -10.9, "PBEsol on the mesh": -11.0}, "axial_b_MHz": {"HSE06": -0.22, "DD-PBE0": -0.25, "r²SCAN": -0.28, "PBEsol": -0.46, "PBEsol on the mesh": -0.47}, "principal_values_in_HSE06_MHz": [-6.09, -5.5, -5.38], "axis_of_b_in_HSE06": "0.98 0.14 -0.12", "quadrupole_coupling_eQVzz/h_MHz": {"HSE06": -25.3, "DD-PBE0": -24.7, "r²SCAN": -23.8, "PBEsol": -22.7, "PBEsol on the mesh": -22.8}, "η_in_HSE06": 0.32}, {"nucleus": "⁶⁹Ga", "count": 1, "place_Å": "0.84 -0.48 -3.69", "from_the_nearest_atom_with_the_most_spin_Å": 3.85, "neighbours": "4 N at 1.88 to 1.97 Å", "spin_on_each_atom": {"HSE06": -0.002, "DD-PBE0": -0.002, "r²SCAN": -0.002, "PBEsol": -0.001, "PBEsol on the mesh": -0.001}, "spin_in_its_sphere_in_HSE06": {"s": -0.001, "p": -0.001}, "isotropic_a_MHz": {"HSE06": -4.57, "DD-PBE0": -5.39, "r²SCAN": -8.11, "PBEsol": -11.9, "PBEsol on the mesh": -12.2}, "axial_b_MHz": {"HSE06": 0.2, "DD-PBE0": 0.2, "r²SCAN": 0.2, "PBEsol": 0.18, "PBEsol on the mesh": 0.04}, "principal_values_in_HSE06_MHz": [-4.87, -4.68, -4.17], "axis_of_b_in_HSE06": "-0.65 0.37 0.67", "quadrupole_coupling_eQVzz/h_MHz": {"HSE06": -24.6, "DD-PBE0": -24.2, "r²SCAN": -23.2, "PBEsol": -22.1, "PBEsol on the mesh": -21.9}, "η_in_HSE06": 0.04}], "agreement_between_methods": {"about": "Each is against HSE06. The overlap is 1 − Σ|s − s′|/Σ(|s| + |s′|) over all atoms, and is 1 where their spins are the same. The counts and the mean are over the shells above that have a principal value of 5 MHz or more in HSE06, and the mean is of the changes' sizes, in the principal value whose axis lies nearest to that of HSE06's largest.", "DD-PBE0": {"overlap_of_the_atoms'_spins": 0.97, "shells_with_the_same_sign_of_a": "6 of 6", "same_strongest_shell": true, "mean_change_in_the_largest_principal_value_percent": 8}, "r²SCAN": {"overlap_of_the_atoms'_spins": 0.94, "shells_with_the_same_sign_of_a": "6 of 6", "same_strongest_shell": true, "mean_change_in_the_largest_principal_value_percent": 20}, "PBEsol": {"overlap_of_the_atoms'_spins": 0.82, "shells_with_the_same_sign_of_a": "6 of 6", "same_strongest_shell": false, "mean_change_in_the_largest_principal_value_percent": 34}}, "host_crystal": {"space_group": "P6_3mc", "primitive_cell_Å": ["3.1839 0.0000 0.0000", "-1.5920 2.7574 0.0000", "0.0000 0.0000 5.1846"], "supercell_matrix": [[3, -1, 1], [-2, -3, 2], [1, -2, -2]], "nearest_image_Å": 12.6}, "run_times": ["a rough start in PBEsol or PBEsol+U, an HSE06 relaxation, and the couplings in HSE06 and then in the three other methods, and in PBEsol on a mesh, in VASP (155 atoms): 7,947 s on 32 vCPUs (AMD EPYC)."]}